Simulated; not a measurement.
{"formula": "Ga2I3", "space_group": "P2_1/c", "property": "spin–orbit splittings at the band edges", "method": {"name": "r²SCAN with spin–orbit coupling", "program": "dft", "known_error": "In our tests on 11 semiconductors with no atom heavier than tellurium, r²SCAN's split-off energies were typically 5% under the measured ones (in Carrier and Wei, arXiv:cond-mat/0403409), while its gaps are usually too narrow, and its spin splittings have had only one test against measurement (Sakano et al., arXiv:1205.3005)."}, "notes": ["The bands, and so the gap, were made self-consistent with spin–orbit coupling, with no atom moved.", "The crystal has an inversion, which with time reversal keeps every level twofold, so no band's spins are split.", "Coordinates of k are in the reciprocal axes of the conventional cell.", "The remaining notes are on the crystal's structure and ground state.", "The gap of a halide in r²SCAN+rVV10 is typically 25 to 35% too narrow, by our tests."], "structure": {"cell": {"a": 7.605, "b": 8.494, "c": 13.578, "beta": 123.12}, "sites": [["Ga", "4e", 0.1254, 0.0987, 0.0593], ["Ga", "4e", 0.2511, 0.6277, 0.2939], ["I", "4e", 0.0604, 0.6629, 0.9146], ["I", "4e", 0.3134, 0.2026, 0.9576], ["I", "4e", 0.4145, 0.5132, 0.7639]], "relaxed_in": "r²SCAN+rVV10", "starting_structure": "a calculated one from the Materials Project"}, "values": {"r²SCAN_gap_without_the_coupling_eV": 2.54, "r²SCAN_gap_with_the_coupling_eV": 2.48, "valence_top_at": "near k = (0, 0.25, 0)", "conduction_bottom_at": "zone-boundary point k = (0, 0.5, 0.5)", "valence_spin_splitting_meV": 0, "valence_spin_splitting_coefficient_α_eV_Å": 0, "conduction_spin_splitting_meV": 0, "conduction_spin_splitting_coefficient_α_eV_Å": 0}, "ground_state": {"method": "r²SCAN+rVV10", "program": "dft", "energy_above_hull_meV_per_atom": 9, "magnetic_order": "none"}, "notes_on_the_results": {"notes": ["Without the coupling, neither edge is a threefold level that lies clear of the other bands, so no split-off energy is given."]}, "run_times": {"this_property": ["r²SCAN single point (20 atoms, 18 k-points): 16 s on 4 vCPUs (Intel Xeon).", "r²SCAN single point (20 atoms, 60 k-points): 15 s on 16 vCPUs (Intel Xeon).", "r²SCAN single point with band energies, 5 runs (20 atoms, 18 k-points): from 8 s (bands at 17 k-points) to 24 s (bands at 56 k-points) on 16 vCPUs, summing to 73 s.", "r²SCAN+SOC single point with band energies (20 atoms, 18 k-points, with a search for the band edges over many further k-points): 37 s on 16 vCPUs (Intel Xeon).", "Together these used 34 vCPU-minutes."]}}